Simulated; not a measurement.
{"formula": "Sc3Ru2Ir", "space_group": "P4/mmm", "property": "electric field gradients and quadrupole couplings", "method": {"name": "r²SCAN", "program": "dft", "known_error": "These runs use's own PAW data, which differ from the ground state's."}, "notes": ["The gradients are for atoms at rest. Vzz is the tensor's principal value of largest size. A coupling is the size of eQVzz/h, for the isotope's tabulated quadrupole moment Q (Stone, IAEA, INDC(NDS)-0833, 2021). A site's number counts its element's sites in the structure's order.", "Spin–orbit coupling is left out, which can move the gradients at and beside Ir. In our tests it moved some heavy elements' by next to nothing, and Bi's in Bi₂Se₃ by over half."], "caution": "Some of these results are doubtful; see the notes after them.", "structure": {"cell": {"a": 3.196, "c": 9.598}, "sites": [["Sc", "1a", 0, 0, 0], ["Sc", "2g", 0, 0, 0.3301], ["Ru", "2h", 0.5, 0.5, 0.1664], ["Ir", "1d", 0.5, 0.5, 0.5]], "relaxed_in": "r²SCAN", "starting_structure": "a calculated one from the Open Quantum Materials Database"}, "values": {"sites": {"Sc1": {"Vzz_1e21_V_per_m2": 0.21, "asymmetry": 0.0, "isotope": "45Sc", "quadrupole_coupling_size_MHz": 1.11, "highest_NQR_line_MHz": 0.237}, "Sc2": {"Vzz_1e21_V_per_m2": null}, "Ru": {"Vzz_1e21_V_per_m2": 0.45, "asymmetry": 0.0, "isotope": "101Ru", "quadrupole_coupling_size_MHz": 4.99, "highest_NQR_line_MHz": 1.5}, "Ir": {"Vzz_1e21_V_per_m2": -3.15, "asymmetry": 0.0, "Vzz_axis": "along c", "isotope": "191Ir", "quadrupole_coupling_size_MHz": 62.1, "highest_NQR_line_MHz": 31.1}}}, "ground_state": {"method": "r²SCAN", "program": "dft", "energy_above_hull_meV_per_atom": 14, "magnetic_order": "none"}, "notes_on_the_results": {"notes": ["In 10²¹ V/m², Vzz comes out as −0.11 (asymmetry 0.00) at Sc2. That isn't given as a value, since it changes much with the k-points.", "By Löwdin's projections in the DFT code, Ir's d orbitals hold 8.13 electrons, and dxy + dx²−y² − (dxz + dyz)/2 − dz² is −0.03, with z along the axis of Vzz. These counts move charge from anions to cations, so they compare only between sites with like neighbours, and to about 0.03 electron. A positive imbalance makes Vzz more positive, but uneven p orbitals, which aren't counted, often outweigh it.", "The gradient at Ir is less sure than the known error says.", "At Sc1 and Ru, a coarser mesh of k-points may change the gradient by up to a quarter, or by 0.04 × 10²¹ V/m² where it is small.", "The remaining notes are on the crystal's structure and ground state.", "The crystal lies 14 meV per atom above another structure of this formula, one built by analogy with a form of Sc₃Co₂Ir, in space group P-3m1."]}, "run_times": {"this_property": ["r²SCAN single point with electric field gradients (6 atoms, 3,888 k-points): 81 s on 4 vCPUs (Intel Xeon).", "r²SCAN single point with electric field gradients on a coarser k-mesh as a check (6 atoms, 1,960 k-points): 33 s on 4 vCPUs (Intel Xeon).", "r²SCAN single point (6 atoms, 968 k-points): 13 s on 4 vCPUs (AMD EPYC).", "Together these used 8.5 vCPU-minutes."]}}